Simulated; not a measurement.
{"formula": "ScAl2", "space_group": "Fd-3m", "property": "relaxed structure and ground state", "method": {"name": "PBE", "program": "dft", "in_general": "The crystal is relaxed with density functional theory in a plane-wave PAW code, using PBE, a GGA functional, with spin. DFT starts from a learned potential's guess (PET-MAD or PET-OMat) where that lies near the starting structure, and from the starting structure too where the guess goes far. A few collinear magnetic orders are tried wherever a moment survives, and the relaxation keeps the starting symmetry unless such an order lowers it. All this is at 0 K, for perfectly ordered crystals, without zero-point energy, spin–orbit coupling, a Hubbard U or long-range dispersion forces."}, "values": {"volume_Å3_per_atom": 18.2, "density_g_per_cm3": 3.01, "formation_energy_eV_per_atom": -0.485, "band_gap_eV": 0.0, "magnetic_order": "none"}, "structure": {"origin_choice": 2, "cell": {"a": 7.587}, "sites": [["Sc", "8a", 0.125, 0.125, 0.125], ["Al", "16d", 0.5, 0.5, 0.5]], "relaxed_in": "PBE", "starting_structure": "a calculated one from the Materials Project", "before_relaxation": {"space_group": "Fd-3m", "origin_choice": 2, "cell": {"a": 7.555}, "sites": [["Sc", "8a", 0.125, 0.125, 0.125], ["Al", "16d", 0.5, 0.5, 0.5]]}}, "notes_on_the_results": {"notes": ["Relaxed ScAl₂: space group Fd-3m, 6 atoms in the primitive cell, 18.20 Å³ per atom, 3.01 g/cm³", "Neighbours: Sc has 12 Al at 3.15 Å and 4 Sc at 3.29 Å. Al has 6 Al at 2.68 Å and 6 Sc at 3.15 Å [icosahedron].", "Formation energy: −0.485 eV per atom, from hcp Sc (space group P6_3/mmc) and fcc Al (space group Fm-3m).", "Magnetism: no moments. No lower state came from starting with parallel or opposed spins.", "Band gap (PBE): none, so it is a metal. The density of states at the Fermi level, averaged over about 0.1 eV, is 0.64 per eV per atom."]}, "run_times": {"this_calculation": ["PBE single point, 12 runs: from 4 s (6 atoms, 7×7×7 k-mesh, spin-polarised, light settings) to 9 s (12 atoms, 216 k-points, spin-polarised, light settings) on 4 vCPUs, summing to 62 s.", "PBE relaxation (6 atoms, 7×7×7 k-mesh, 5 steps): 6 s on 4 vCPUs (Intel Xeon).", "PBE single point with band energies (6 atoms, 432 k-points, bands at 72 k-points): 5 s on 4 vCPUs (Intel Xeon).", "Together these used 4.9 vCPU-minutes."]}}